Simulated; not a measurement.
{"formula": "Ta3Au", "space_group": "Pm-3n", "property": "phonon-limited electrical resistivity", "method": {"name": "An attempt at harmonic phonons and their coupling to the electrons by linear response in r²SCAN, without spin–orbit coupling", "program": "dft", "known_error": "In our tests, several metals that have been made had an imaginary phonon in PBEsol, and of the 48 that didn't, three had one in r²SCAN."}, "notes": ["The run wasn't on the structure given, but on the one to which it relaxes again in r²SCAN without moments."], "caution": "The crystal's structure or ground state is in some doubt; see the notes after the results.", "values": {"resistivity_300K_microohm_cm": null}, "structure": {"cell": {"a": 5.21}, "sites": [["Ta", "6c", 0.25, 0, 0.5], ["Au", "2a", 0, 0, 0]], "relaxed_in": "r²SCAN", "starting_structure": "a measured one from the Crystallography Open Database"}, "ground_state": {"method": "r²SCAN", "program": "dft", "energy_above_hull_meV_per_atom": 55, "magnetic_order": "ferromagnetic", "kind_of_order_is_decided_in_this_method": false}, "notes_on_the_results": {"notes": ["No value is given. The ground state has moments, which a run in PBEsol didn't keep, and this calculation is of the crystal without them.", "In r²SCAN it has an imaginary harmonic phonon, of 4.8i meV at q = (0.5, 0, 0) in the reciprocal axes of the cell that is given. The crystal may distort, or be held by its atoms' own motion, or the functional may be wrong. A mode this small can also come from too few k-points. Over the two modes of that frequency, Ta has 66% of the atoms' mean square displacement and Au 34%. Of the mean square motion between Ta and its nearest neighbours (Ta), nearly all is across the bonds. There were 2 runs, in which the phonons' mesh, the k-points and the Fermi surface's mesh stood for supercells of the following widths. At 16, 31 and 83 Å, some phonons came out imaginary between the calculated wavevectors. At 18, 36 and 108 Å, a calculated phonon was imaginary, at 4.8i meV.", "The remaining notes are on the crystal's structure and ground state.", "The magnetic order is undecided, since the lowest states are too close to rank with confidence. DFT often gives a metal weak moments that the real one lacks, so this one's may not be real."]}, "run_times": {"this_property": ["r²SCAN single point, 2 runs (8 atoms): 5 s (54 k-points) and 6 s (686 k-points) on 4 vCPUs (AMD EPYC).", "r²SCAN relaxation (8 atoms, 256 k-points, 4 steps): 8 s on 4 vCPUs (AMD EPYC).", "r²SCAN DFPT electron–phonon coupling with its ground state, Boltzmann resistivity and Eliashberg equations, completed despite an imaginary phonon (8 atoms, 6×6×6 k-mesh, 3×3×3 q-mesh, 16×16×16 fine k- and q-mesh): 5.1 min on 60 vCPUs (Intel Xeon).", "r²SCAN DFPT electron–phonon coupling with its ground state, Boltzmann resistivity and Eliashberg equations, stopped early after an imaginary phonon (8 atoms, 256 k-points, 32-point q-mesh): 1.7 min on 60 vCPUs (Intel Xeon).", "Together these used 6.9 vCPU-hours."]}}